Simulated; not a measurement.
{"formula": "Sr8RhZn2", "space_group": "C2/m", "property": "relaxed structure and formation energy", "method": {"name": "r²SCAN+rVV10", "program": "dft", "known_error": "On crystals of molecules or chains in our tests, it missed measured formation enthalpies by 0.07 eV per atom and volumes by 3% on average. Its competing phases and elements may have used any of our builds. Put on one zero, their energies agreed within 0.13 meV per atom in nine of ten, but about one magnetic run in fifty ended in another state."}, "notes": ["A learned potential took the relaxation's first steps, and DFT finished it. No distortion of lower symmetry was looked for, except any that an order of spins or orbitals brings, so the crystal may be unstable against one.", "In our tests the cohesive energies of 22 transition metals missed by 0.4 eV per atom on average, and a compound carries its elements' errors in proportion.", "The states at the Fermi level are averaged over about 0.1 eV.", "A label such as Sr1 counts that element's sites, in the structure's order."], "caution": "Some of these results are doubtful; see the notes after them.", "structure": {"cell": {"a": 14.615, "b": 8.083, "c": 8.059, "beta": 90.89}, "sites": [["Sr", "4i", 0.1965, 0, 0.1096], ["Sr", "4i", 0.2948, 0, 0.6036], ["Sr", "8j", 0.0426, 0.2484, 0.7576], ["Rh", "2a", 0, 0, 0], ["Zn", "4i", 0.0871, 0, 0.4524]], "relaxed_in": "r²SCAN+rVV10", "before_relaxation": {"source": "a calculated one from the Alexandria database", "space_group": "C2/m", "cell": {"a": 14.691, "b": 8.106, "c": 8.142, "beta": 92.08}, "sites": [["Sr", "4i", 0.1957, 0, 0.113], ["Sr", "4i", 0.2956, 0, 0.6113], ["Sr", "8j", 0.0443, 0.2494, 0.7591], ["Rh", "2a", 0, 0, 0], ["Zn", "4i", 0.0878, 0, 0.4532]]}}, "values": {"formation_energy_eV_per_atom": null, "cohesive_energy_eV_per_atom": 2.32, "band_gap_eV": 0.0, "states_at_fermi_level_per_eV_per_atom": 0.62, "unenhanced_sommerfeld_coefficient_mJ_per_K2_per_mol_of_atoms": 1.46, "density_g_per_cm3": 3.26, "volume_Å3_per_atom": 43.27, "magnetic_order": "antiferromagnetic", "kind_of_order_is_decided_in_this_method": false, "net_moment_μB_per_formula_unit": 0.0, "dimensions_of_bonding": 1, "is_polar": false, "nearest_neighbours_Å": {"Zn–Zn": 2.67, "Sr–Rh": 2.88, "Sr–Zn": 3.21}, "neighbours": {"Sr1": "1 Rh at 2.99 Å, 1 Zn at 3.21 Å (Rh–Sr–Zn 76°) and 5 Sr (2 at 4.12, 2 at 4.18 and 1 at 4.21 Å)", "Sr2": "1 Zn at 3.25 Å and 8 Sr at 4.21 to 4.39 Å", "Sr3": "1 Rh at 2.88 Å and 2 Zn at 3.22 and 3.25 Å", "Rh": "6 Sr (4 at 2.88 and 2 at 2.99 Å) [octahedron]", "Zn": "1 Zn at 2.67 Å and 6 Sr (1 at 3.21, 2 at 3.22 and 3 at 3.25 Å)"}, "shortest_distances_of_other_pairs_Å": {"Rh–Zn": 3.84}, "energy_above_hull_meV_per_atom": null}, "notes_on_the_results": {"notes": ["The energy above the hull has no value, since the competing phases weren't searched for spins that no one atom holds, which could lower them too. Nor were the elements, so the formation energy, which such spins could change by much of its size, has no value either.", "The strongest bonds, judged by their lengths, form chains, and the shortest contact between those is Sr–Sr at 4.07 Å.", "The magnetic order is undecided, since the lowest states are too close to rank with confidence. The spin density's absolute value adds up to 3.17 μB per formula unit, and the moments within atomic spheres, without their signs, to 0.18. Before it's relaxed, this state lies 6.9 meV per atom below the one without spin. DFT often gives a metal weak moments that the real one lacks, so this one's may not be real.", "The lowest ferrimagnetic state lies 1.2 meV per atom above this one, with the full k-points and before either is relaxed.", "The Sr–Sr contact of 4.07 Å isn't counted as a bond, but is at most 5% longer than the bonds in Sr metal, so the crystal's bonding may well be three-dimensional after all."]}, "run_times": {"relaxation_and_ground_state": ["The learned potential PET-MAD, first guess at the structure, which DFT may not use (11 atoms): 11 s on 4 vCPUs (AMD EPYC).", "r²SCAN+rVV10 single point (11 atoms, 3×3×3 k-mesh, spin-polarised): 91 s on 4 vCPUs (Intel Xeon).", "r²SCAN+rVV10 single point, 2 runs (11 atoms, 72 k-points, light settings): 4 s and 16 s (spin-polarised) on 16 vCPUs (AMD EPYC).", "r²SCAN+rVV10 relaxation, 2 runs (11 atoms): 13 s (90 k-points, 7 steps) and 20 s (200 k-points, 6 steps) on 16 vCPUs (AMD EPYC).", "r²SCAN+rVV10 single point, 18 runs: from 11 s (11 atoms, 48 k-points, light settings) to 19 min (22 atoms, 24 k-points, spin-polarised, light settings) on 4 vCPUs (Intel Xeon), summing to 65 min.", "r²SCAN+rVV10 single point, 2 runs (spin-polarised): 4.8 min (22 atoms, 96 k-points) and 8.7 min (11 atoms, 480 k-points) on 16 vCPUs (Intel Xeon).", "r²SCAN+rVV10 relaxation, 2 runs (22 atoms, spin-polarised): 5.1 min (50 k-points, 7 steps) and 9.4 min (96 k-points, 4 steps) on 16 vCPUs (Intel Xeon).", "r²SCAN+rVV10 single point with band energies (22 atoms, 96 k-points, bands at 104 k-points, spin-polarised): 4.6 min on 16 vCPUs (Intel Xeon).", "Together these used 13 vCPU-hours."]}}